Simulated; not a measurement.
{"formula": "CsHfON", "space_group": "Pca2_1", "property": "effective masses", "method": {"name": "r²SCAN without spin–orbit coupling or phonons, as the bare bands' conductivity masses, averaged over each edge's carriers at 300 K", "program": "The DFT code and BoltzTraP2 26.3.1", "known_error": "We have no test on bands as narrow as its holes', whose masses depend strongly on the functional, and whose real carriers often hop as small polarons, while in our tests the electrons' masses of 12 semiconductors were 8% off HSE06's."}, "notes": ["A carrier's mass is the harmonic mean over directions.", "The distance to the next band is the least at one k-point, among the states within 0.1 eV of the edge.", "The remaining notes are on the crystal's structure and ground state.", "The gap in r²SCAN is typically 20 to 30% too narrow, by our tests."], "structure": {"cell": {"a": 6.442, "b": 9.034, "c": 5.927}, "sites": [["Cs", "4a", 0.0487, 0.1377, 0], ["Hf", "4a", 0.0909, 0.5874, 0.0189], ["O", "4a", 0.0378, 0.7941, 0.9944], ["N", "4a", 0.1368, 0.5347, 0.3558]], "relaxed_in": "r²SCAN", "starting_structure": "a calculated one from the Open Quantum Materials Database"}, "values": {"electron_mass_mₑ": 1.2, "electron_masses_by_direction_mₑ": {"along c": 0.76, "along a": 0.98, "along b": 8.5}, "electron_density_of_states_mass_mₑ": 3.2, "effective_density_of_conduction_states_at_300_K_per_cm3": 1.4e+20, "conduction_bottom_at": "Γ", "distance_to_the_next_conduction_band_eV": 0.01, "hole_mass_mₑ": 4.3, "hole_masses_by_direction_mₑ": {"along a": 1.9, "along c": 11, "along b": 13}, "hole_density_of_states_mass_mₑ": 5.7, "effective_density_of_valence_states_at_300_K_per_cm3": 3.4e+20, "valence_top_at": "Γ", "distance_to_the_next_valence_band_eV": 0.04}, "ground_state": {"method": "r²SCAN", "program": "dft", "energy_above_hull_meV_per_atom": 19, "magnetic_order": "none"}, "run_times": {"this_property": ["r²SCAN single point with band energies, 6 runs (16 atoms, 36 k-points): from 15 s (bands at 36 k-points) to 69 s (bands at 214 k-points) on 16 vCPUs (Intel Xeon), summing to 4.7 min.", "r²SCAN single point with band energies (16 atoms, 36 k-points, bands at 1 k-point): 31 s on 4 vCPUs (Intel Xeon).", "BoltzTraP2, band interpolation and Boltzmann transport (16 atoms, 7 bands, 711 irreducible k-points): 14 s on 4 vCPUs (AMD EPYC).", "Together these used 78 vCPU-minutes."]}}